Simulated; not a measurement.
{"formula": "IrZnGe", "space_group": "P4/nmm", "property": "Mössbauer parameters", "of": {"nucleus": "193Ir"}, "method": {"name": "r²SCAN", "program": "dft", "known_error": "These runs use's own PAW data, which differ from the ground state's."}, "notes": ["Spin–orbit coupling is left out, which can move the gradients at and beside Ir. In our tests it moved some heavy elements' by next to nothing, and Bi's in Bi₂Se₃ by over half."], "values": {"sites": {"Ir": {"isomer_shift_mm_per_s": -0.74, "quadrupole_splitting_mm_per_s": 0.42, "Vzz_1e21_V_per_m2": 2.74, "asymmetry": 0, "Vzz_axis": "along c"}}}, "structure": {"origin_choice": 2, "cell": {"a": 4.101, "c": 5.671}, "sites": [["Ir", "2a", 0.75, 0.25, 0], ["Zn", "2c", 0.25, 0.25, 0.3013], ["Ge", "2c", 0.25, 0.25, 0.7338]], "relaxed_in": "r²SCAN", "starting_structure": "a calculated one from the Alexandria database"}, "ground_state": {"method": "r²SCAN", "program": "dft", "energy_above_hull_meV_per_atom": 57, "magnetic_order": "none"}, "notes_on_the_results": {"notes": ["The parameters are for atoms at rest. Velocities are for the γ ray of 73 keV. The splitting has the sign of eQVzz, for the ground level's tabulated quadrupole moment Q of +751 mb (Stone, IAEA, INDC(NDS)-0833, 2021).", "By Löwdin's projections in the DFT code, Ir's d orbitals hold 8.22 electrons, and dxy + dx²−y² − (dxz + dyz)/2 − dz² is −0.17, with z along the axis of Vzz. These counts move charge from anions to cations, so they compare only between sites with like neighbours, and to about 0.03 electron. A positive imbalance makes Vzz more positive, but uneven p orbitals, which aren't counted, often outweigh it.", "The isomer shift is against Ir metal, from the density at the nucleus by a straight line that is fitted to the measured shifts of 7 sites. So few sites make the known error itself unsure, and five of them are complex ions, which we calculated in salts of our own choice."]}, "run_times": {"this_property": ["r²SCAN single point with electric field gradients (6 atoms, 3,920 k-points): 64 s on 4 vCPUs (Intel Xeon).", "r²SCAN single point with electric field gradients on a coarser k-mesh as a check (6 atoms, 1,936 k-points): 18 s on 4 vCPUs (Intel Xeon).", "r²SCAN single point (6 atoms, 864 k-points): 15 s on 4 vCPUs (AMD EPYC).", "Together these used 6.5 vCPU-minutes."]}}